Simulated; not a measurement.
{"formula": "Mg14NiCu", "space_group": "Amm2", "property": "plasma frequency and Fermi velocity", "method": {"name": "r²SCAN", "program": "The DFT code and BoltzTraP2 26.3.1", "known_error": "In our tests on 28 metals, its plasma frequencies missed the measured ones by 13% in the median and were mostly too high, most of all in the magnets Fe and FeSn, at 1.7 and 2.6 times the measured."}, "notes": ["BoltzTraP2 interpolated the bands from 2056 irreducible k-points. The sums over the Fermi surface are at 300 K, without spin–orbit coupling. The plasma frequency is Drude's, unscreened. All electrons are taken to have one mean free path λ, which isn't calculated. Correlations that make electrons heavier are left out."], "caution": "The crystal's structure or ground state is in some doubt; see the notes after the results.", "structure": {"cell": {"a": 9.746, "b": 6.367, "c": 10.564}, "sites": [["Mg", "2a", 0, 0, 0], ["Mg", "2a", 0, 0, 0.5], ["Mg", "4c", 0.2498, 0, 0.1752], ["Mg", "4c", 0.2525, 0, 0.6742], ["Mg", "4d", 0, 0.2492, 0.7556], ["Mg", "4e", 0.5, 0.248, 0.7221], ["Mg", "8f", 0.2898, 0.2462, 0.4329], ["Ni", "2b", 0.5, 0, 0.5153], ["Cu", "2b", 0.5, 0, 0.0102]], "relaxed_in": "r²SCAN", "starting_structure": "a calculated one from the Alexandria database"}, "values": {"plasma_frequency_eV": 5.47, "rms_fermi_velocity_1e5_m_per_s": 8.59, "resistivity_times_mean_free_path_1e-16_ohm_m2": 15.0, "lowest_plasma_frequency_eV": 5.22, "highest_plasma_frequency_eV": 5.67, "resistivity_times_mean_free_path_along_best_axis_1e-16_ohm_m2": 14.3, "resistivity_times_mean_free_path_along_worst_axis_1e-16_ohm_m2": 16.2}, "ground_state": {"method": "r²SCAN", "program": "dft", "energy_above_hull_meV_per_atom": 76, "magnetic_order": "none"}, "notes_on_the_results": {"notes": ["The plasma frequency is 5.67 eV along c, 5.51 along a and 5.22 along b, with a root mean square of 5.47. On their own k-mesh, these sums have 0.32 states per eV and atom at the Fermi level.", "The resistivity times λ is 14.3 × 10⁻¹⁶ Ω m² along c, 14.7 along a and 16.2 along b, with a harmonic mean of 15.0.", "The remaining notes are on the crystal's structure and ground state.", "Learned potentials relaxed some other structures of this formula and put them higher, and DFT didn't calculate them, so one may still be lower."]}, "run_times": {"this_property": ["r²SCAN single point with band energies, 10 runs (16 atoms, 144 k-points): from 20 s (bands at 117 k-points) to 2.5 min (bands at 740 k-points) on 16 vCPUs, summing to 13 min.", "BoltzTraP2, band interpolation and Boltzmann transport, 5 runs (16 atoms, 11 bands): from 7 s (55 irreducible k-points) to 30 s (2,056 irreducible k-points) on 4 vCPUs (AMD EPYC), summing to 68 s.", "Together these used 3.4 vCPU-hours."]}}